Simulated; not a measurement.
{"film": "Ir", "face": "Ir(100)", "precursor": "Ir(acac)3", "co_reactants": ["O2"], "abbreviations": {"Hacac": "acetylacetone (enol), C5H8O2", "acac": "acetylacetonate, C5H7O2"}, "about": "A calculated cycle of thermal atomic layer deposition (ALD), in growth on one face of the film itself, so it says nothing of nucleation on another material. Its values are calculated, and use a measurement only where they say so. The precursor and the process may never have been tried, and volatility wasn't calculated. * marks an adsorbed species, (g) a gas and (s) a solid. Formulas show which atoms are joined, and no multiple bonds.", "caveat": "In rev-vdW-DF2's tests of this slab with Cl, CO and an adatom, a finer k-mesh than the energies' moved an energy of adsorption by up to 0.009 eV (0.5%), a wider cell (where the site was the same) by 0.02 eV (0.9%), and more held layers by 0.06 eV (3.3%), where the percentages are of those energies' mean size. This face is as it was cut. A real clean Ir(100) takes on a denser, nearly hexagonal top layer, which many adsorbates undo, and which wasn't calculated.", "series": ["Thermal ALD on Ir(100) with O2, in which the metal's precursor changes", "Thermal ALD on Ir(100) from Ir(acac)3, in which the co-reactant changes", "Thermal ALD from Ir(acac)3 and O2, in which the film or its face changes"], "conditions": "Ir(acac)3 at 10 Pa for 2 s, then O2 at 100 Pa for 10 s, each followed by 5 s in vacuum.", "method": {"slab": "The slab was cut from the crystal at rev-vdW-DF2's lattice (a = 3.859 Å), and is 7.7 Å thick, with its lowest 60% of atoms held. In rev-vdW-DF2 its surface energy is 22% above that of the lowest face that was tried, (111).", "dft": "Plane-wave PAW DFT in our DFT code. Each adsorbed fragment and each step was calculated alone on a slab about 11 to 14 Å wide. Learned potentials proposed poses and paths, and rev-vdW-DF2 gave the structures and the adsorbates' harmonic vibrations. r²SCAN+rVV10, optB88-vdW and RPBE are single points on those. optB88-vdW is close kin to rev-vdW-DF2, so their agreement shows little. RPBE has no dispersion, and can leave a molecule unbound on those structures, which acts as a false barrier to its landing, so its kinetics means little for bulky precursors.", "network": "The steps were listed by rule: the loss of each ligand, the scissions of small fragments, chosen transfers of H and of ligands, and the ways to volatile products. A step outside that list may be faster. A metal complex or silane that any of our cycles doses is taken only in the pose in which it lands, even where a step makes it on the face. Some have a form that is lower by 0.2 to about 2 eV, so such a step can be far too slow. A larger ligand breaks down only by the one or two routes that a rough search with the learned potential PET-MAD found easiest, and takes H in one order. That choice matters: for one Ru precursor, adding other cycles' carbon fragments cut the growth 7 to 600 times, and the precursor's own deposition thousands of times.", "rates": "Harmonic transition-state theory, on the adsorbates' own modes less a saddle's lowest, with those under 50 cm⁻¹ raised to that, and ideal gases with their full entropy. There's no tunnelling, and equivalent paths count once. Diffusion and a molecule's landing in its adsorbed state are assumed to have no barrier. An atom joins or leaves a solid, with no barrier, as a bare adatom. On a flat face a lone one usually lies well above the solid, so the last ligand may leave more easily at a real step or island. A metal atom can also do so with one of the face's O, as at a kink, and in a further run with one halogen. Either can give etching, which may or may not be real. Where DFT's layers of a compound film's own elements, or of Al or Zn, gather into islands, atoms also pass straight between those and the solids, which can speed etching as well as growth, though a step's values are a lone adatom's. Other atoms first have to leave theirs.", "simulation": "Our own mean-field rate equations, with 15 sites a nm² and nothing fitted to measurements, ran from the clean face for up to 100 cycles. Residues can go on building up for thousands, so even a growth that isn't marked as still changing may later fall, or stop. By-products never return, one with a metal, Si or B but no C or H leaves no faster than its vapour pressure in that functional allows (where it isn't also a reactant, and the calculated solids and 100 Pa of O2 can make it up; RPBE's is often many powers of ten above the others', and can give false etching), and the face keeps its structure. In a cycle, residues stay on top and block the face, and a solid that their chemical potentials favour is only noted. The precursor was also run by itself, on the steps that all its cycles on this face share, and once more with its metal's carbides, nitrides, oxides and phosphides free to grow and one atomic layer of the film within reach. Any carbon of its own can also become graphite, with no barrier, in a third such run, and in no other. In those three its own O, and its N except on a nitride, are crowded as its other fragments are. No other solid has a surface of its own, so the model can miss the growth of an oxide that ends a real window. The cycles ended sooner only where they repeated exactly, or were very slow to integrate. Any others are marked as still changing if their deposit varied by over 5% plus 0.005 atoms a nm² in the last 30, unless they swing. A swing's mean can depend on the time steps. Bare foreign adatoms that are under 1e-20 a site name no solid, unless the face also holds islands of them, or bare carbon chains.", "crowding": "A fragment's binding weakens as in DFT's layers of it, or of one with the same two or more atoms other than H, and steeply beyond the densest, which a small cell can make too sharp for a large ligand. Any other, and NH3, is raised by the layer's spreading pressure times its van der Waals footprint, and if it's volatile by at most its binding. Any attraction in DFT's layers is left out, unless single atoms gather into islands. A gas with a calculated vapour pressure counts as volatile above 1e-4 Pa, a sharp switch that can itself start or stop the growth. Only this cycle's own layers lend their curves, so another cycle on this face may crowd the same fragment differently. A molecule that may lie on top of the layer takes almost no room, so one that evaporates slowly can pile up past a layer. A metal complex's saddle is raised as its reactants are, and any other by the mean of its two sides. There are no hydrogen bonds between unlike species, so NH3 and H2O are hindered too much. In 5678 of our rev-vdW-DF2 calculations of a fragment or a saddle in a layer of another, made after this rule was chosen, the mean rise was 0.52 eV, and 0.80 eV by this rule, whose mean error was 0.50 eV (77% of the rises' mean size). 40% of those layers were of O, CO, Cl or F, and 75% on pure metals. A full layer can jam, since a step's products need their whole size in it, which can give a false lack of growth. Growth can be very sensitive to those sizes: making one residue 7% smaller cut one cycle's a hundredfold, and giving fragments that differ only in H their own sizes, in place of one, moved some onsets by over 200 K, in several functionals alike. The model also assumes that H crowds only H, that bare metal atoms crowd only each other, that a co-reactant's own O, N, halogen, Si, B, Al or Zn species crowd only each other (but for O beside a halide or oxide precursor), and that all the rest crowd each other. In DFT's layers those groups do crowd each other. The assumption stands in for a real layer's defects and for reactions on top of it, so the groups' amounts can add up to more than a real face holds. One further run has a single group. Where a layer was calculated in two cells, and its lone fragment binds more strongly in the wider one than in the narrower, that gain is left out, as is any smaller repulsion."}, "checks_against_measurements": ["This model missed our pass mark against published processes (70% of each outcome right, and temperatures within 50 K, better than guessing their median and 75% in order). So did an earlier version, whose cases guided its changes. It ran at its own doses, on flat faces, and is fitted to no case, but wasn't built blind to any. Growth counted, self-limited or not, at any temperature that the paper tried, unless one foreign solid stayed favoured. The figures are rev-vdW-DF2's. Its new cases are too few for a pass. Of 6 processes that grew the metal, it grew it in 3, but all of those are just old cases with one more dose. In 6 that grew an oxide or a nitride, it grew no metal, but nothing else either. For 7 precursors, its temperatures of decomposition were a mean 219 K from the published ones (42% of the absolute temperature; +162 K with its sign), or 120 K (23%; +40 K) if their carbon can become graphite, against 85 K for guessing their median. Many of the published ones are only upper bounds, and one is disputed. On the old cases, which are no test of the changes, it grew the metal in 19 of the 24 that did (RPBE in 4, and rev-vdW-DF2 in 2 if every adsorbate crowds every other), and wrongly in 3 of the 11 that didn't. It was off by 78 K (16%; +58 K) in 18 lowest reported temperatures of growth, against 47 K for guessing, and by 267 K (50%; +255 K) in 8 of decomposition, or 126 K (24%; +37 K) with graphite, against 86 K. Temperatures outside 50 to 650 °C count as those ends, and without graphite 9 of the 15 precursors didn't decompose below 650 °C. Most of the processes that grew the metal burn the ligands of Ru, Rh or Ir, and none confirms the model's growth from a chloride, or of a silicide or an aluminide.", "The model also missed our pass mark on published processes for Co, Cu, Ni, Pt, W and four nitrides, with no silicide or aluminide among them. They were listed beforehand, but the model was then changed after runs on closely related cycles, and a few weren't calculated. In rev-vdW-DF2 it grew the metal in 13 of 15 that did (7 if every adsorbate crowds every other, and 4 in RPBE), though two of those were only a Cu precursor's own decomposition. The count stayed at 13 until more of nitrogen's steps were added, which made it 14, but that came after these results had been seen, so the gain is no test. It grew the metal in just 2 of 12 more that had been set aside as poorer tests. It grew a conducting nitride in 2 of 10 that did, and only from 450 °C. Of 28 that gave an oxide, another nitride or nothing, it wrongly grew the conductor in 11 (4 with that crowding), and nothing in 14. With O₂ or O₃ as the only co-reactant, all 12 processes of Co, Cu, Ni and W really gave oxides, but it gave the metal in 7. It was off by a mean 122 K (23% of the absolute temperature; +89 K with its sign) in 11 lowest reported temperatures of growth, most of all on the nitrides, against 79 K for guessing their median. In 11 temperatures of decomposition, many only bounds and none on Cu or Ni, it was off by 264 K (51%; +264 K), or 135 K (26%; +84 K) with graphite, against 66 K. Those figures count as 650 °C the 2 that didn't grow below that, and the 7 that didn't decompose (1 with graphite).", "Against the tabulated enthalpies of 26 whole reactions of 12 precursors (halides, carbonyls and RuO₄), for each molecule of precursor, the mean absolute error was 1.57 eV (47% of the mean size) in rev-vdW-DF2, 1.59 (47%) in r²SCAN+rVV10, 1.94 (57%) in optB88-vdW and 1.76 (52%) in RPBE. Every one was too far uphill in every method, so the methods' spread doesn't show this error. VASP repeated three of them in all but RPBE, and was a further 0.05 to 0.36 eV uphill (2% to 13% of the error). In rev-vdW-DF2, 93 differences between them of over 0.3 eV (5.1 on average) were 15% off, and 95% had the right sign. So rev-vdW-DF2 missed our pass mark (0.5 eV and 15%). For 3 that burn two precursors' ligands, the mean absolute error was 5.53 eV (8.9% of the mean size) in rev-vdW-DF2, 4.46 (7.1%) in r²SCAN+rVV10, 5.67 (9.1%) in optB88-vdW and 4.88 (7.8%) in RPBE. So rev-vdW-DF2 missed our pass mark (the same).", "Against 15 barriers of small molecules on Ru, Rh, Ir and NiAl, derived from measurements (three are those of functionals that match molecular beams, one of them RPBE), the mean absolute error was 0.41 eV (46% of the mean size) in rev-vdW-DF2, 0.50 (55%) in r²SCAN+rVV10, 0.35 (39%) in optB88-vdW and 0.16 (18%) in RPBE. On average rev-vdW-DF2 put the 7 from the gas 0.56 eV (77%) too low, the 5 splittings on the surface 0.29 eV (31%) too low and the 3 recombinations 0.28 eV (22%) too high. In rev-vdW-DF2, 29 differences between them of over 0.2 eV (0.87 on average) were 58% off, and 86% had the right sign. So rev-vdW-DF2 missed our pass mark (0.2 eV and 25%, with differences under 50% off and 85% right in sign). RPBE met it. Trends between faces are barely tested. No measured case had a halogen, a precursor or a large ligand, or was on Mo or a silicide.", "Against 9 binding energies of H, O and small molecules on Ru, Rh and Ir, derived from measurements, the mean absolute error was 0.33 eV (29% of the mean size) in rev-vdW-DF2, 0.49 (43%) in r²SCAN+rVV10, 0.33 (29%) in optB88-vdW and 0.29 (25%) in RPBE. In rev-vdW-DF2, all of them were too strong. RPBE's error is mostly that of NH₃ and two alkanes, which it binds too weakly or not at all. In rev-vdW-DF2, 7 differences between them of over 0.2 eV (0.61 on average) were 25% off, and 100% had the right sign. So rev-vdW-DF2 missed our pass mark (0.2 eV and 25%, with differences under 50% off and 85% right in sign). Trends between faces are barely tested. No measured case had a halogen, a precursor or a large ligand, or was on Mo or a compound."], "this_network": {"fragments": 88, "steps": {"with a saddle": 154, "with no saddle on their lowest proposed path": 5, "with an estimated top": 2, "dropped, since a fragment of theirs falls apart by itself": 1, "left out for want of a value": 1}, "layers": 11, "left_out": ["C2H5* → CH3* + CH2*"]}, "how_steps_are_given": "Each functional's list is the reaction energy and the barrier (electronic, in eV), and log10 of the rate constant per second at 200, 300 and 400 °C. All are for the bare face, and count from reactants that lie apart, so crowding changes them. A rate is the constant times each reactant's coverage, and a landing's is for one site at its dose's pressure. The bonds and the prefactor are rev-vdW-DF2's, and the prefactor goes with the electronic barrier at 300 °C. The lists of fastest steps rank only scissions, chosen transfers and desorption, and not additions or most other reverse steps, which may be faster.", "cycle": {"simulation": "rev-vdW-DF2's at 225 °C", "outcome": "self-limited growth", "its last cycle's balance for each Ir atom, to two figures, without traces but with side reactions, which an endless supply of gas can make huge": "Ir(acac)3(g) + 16 O2(g) → Ir(s) + 14 CO2(g) + 1.1 CO(g) + 1.5 H2(g) + 9 H2O(g)", "route": "One closed route along that cycle's net flows, for one unit of Ir. Others run beside it, so its net reaction needn't be the balance.", "net": {"reaction": "Ir(acac)3(g) + 69/4 O2(g) → Ir(s) + 15 CO2(g) + 21/2 H2O(g)", "electronic energy, and free energy at 200, 300 and 400 °C with each gas at 1 bar, in eV": {"rev-vdW-DF2": [-71.2, -75.68, -76.65, -77.62], "r²SCAN+rVV10": [-70.15, -74.63, -75.6, -76.57], "optB88-vdW": [-70.88, -75.35, -76.32, -77.3], "RPBE": [-71.38, -75.85, -76.82, -77.8]}, "agreement": "The functionals agree on the sign at 300 °C, where they differ by up to 1.22 eV, or 2% of its mean size.", "by_other_methods": {"about": "Enthalpy at 298 K, partly from measurement. The gases and the solid's free atoms are in each method, in Gaussians, with rev-vdW-DF2's vibrations. The atoms condense by their elements' measured enthalpies of sublimation (CRC Handbook, 2000), and a compound forms from its elements in rev-vdW-DF2. It has no spin–orbit coupling, whose lowering of a heavy atom would put deposition further downhill. No rate or simulation uses it. Against the tabulated enthalpies of 12 reductions of gaseous halides and oxides by H₂, the mean absolute error was 0.46 eV (20% of the mean size) in ωB97M-V, 0.55 (23%) in ωB97M(2) and 0.35 (15%) in CCSD(T). So ωB97M-V missed our pass mark (0.5 eV and 15%). On the 26 reactions by which the slabs' methods were checked, the mean absolute error was 0.72 eV (21% of the mean size) in ωB97M-V, 0.85 (25%) in ωB97M(2) and 0.32 (9.4%) in CCSD(T). On the 3 that burn ligands, the mean absolute error was 1.68 eV (2.7% of the mean size) in ωB97M-V, 1.68 (2.7%) in ωB97M(2) and 0.32 (2.1%) in CCSD(T) (on the 1 that gave a value). No scored case had Rh or Ir.", "enthalpy_at_25_°C_eV": {"ωB97M-V": -74.46, "ωB97M(2)": -74.42}}}, "doses": [{"dose": "Ir(acac)3", "sum": "Ir(acac)3(g) + 33/2 O* → Ir(s) + 6 CO2(g) + 21/2 H2O(g) + 9 C*", "steps": [{"step": "Ir(acac)3(g) → Ir(acac)3*", "rev-vdW-DF2": [-3.12, 0.0, 3.6, 3.5, 3.5], "r²SCAN+rVV10": [-3.92, 0.0, 3.6, 3.5, 3.5], "optB88-vdW": [-3.13, 0.0, 3.6, 3.5, 3.5], "RPBE": [0.43, 0.43, -10.4, -9.6, -9.0]}, {"step": "Ir(acac)3* → Ir(CH3C(O)CHC(CH2)O)(acac)2* + H*", "rev-vdW-DF2": [-2.02, 0.67, 7.1, 8.1, 8.8], "r²SCAN+rVV10": [-2.46, 0.62, 7.6, 8.5, 9.2], "optB88-vdW": [-1.78, 0.75, 6.2, 7.4, 8.2], "RPBE": [-0.5, 0.72, 6.5, 7.7, 8.5], "bonds_at_the_saddle": "C–H 1.31 Å", "log10_prefactor": 14.0}, {"step": "Ir(CH3C(O)CHC(CH2)O)(acac)2* → Ir(acac)2* + CH3C(O)CHC(CH2)O*", "rev-vdW-DF2": [-0.87, 1.13, 4.4, 6.4, 7.7], "r²SCAN+rVV10": [-0.88, 1.3, 2.6, 4.9, 6.4], "optB88-vdW": [-0.75, 1.12, 4.5, 6.4, 7.7], "RPBE": [-1.02, 0.52, 10.9, 11.7, 12.2], "bonds_at_the_saddle": "Ir–O 2.79 Å", "log10_prefactor": 16.3}, {"step": "Ir(acac)2* → Ir(acac)* + acac*", "rev-vdW-DF2": [-0.37, 0.77, 4.5, 6.0, 7.0], "r²SCAN+rVV10": [-0.44, 0.76, 4.7, 6.1, 7.1], "optB88-vdW": [-0.29, 0.76, 4.7, 6.1, 7.1], "RPBE": [-0.34, 0.78, 4.5, 6.0, 7.0], "bonds_at_the_saddle": "Ir–O 2.44 Å", "log10_prefactor": 12.8}, {"step": "Ir(acac)* → Ir(CH3C(O)CHC(CH2)O)* + H*", "rev-vdW-DF2": [-0.5, 0.59, 7.9, 8.8, 9.4], "r²SCAN+rVV10": [-0.65, 8.1, 9.0, 9.5], "optB88-vdW": [-0.48, 0.68, 7.0, 8.0, 8.7], "RPBE": [-0.4, 0.7, 6.7, 7.8, 8.6], "bonds_at_the_saddle": "C–H 1.44 Å", "log10_prefactor": 14.0}, {"step": "Ir(CH3C(O)CHC(CH2)O)* → Ir* + CH3C(O)CHC(CH2)O*", "rev-vdW-DF2": [0.03, 0.71, 5.3, 6.6, 7.5], "r²SCAN+rVV10": [0.0, 0.73, 5.0, 6.3, 7.3], "optB88-vdW": [0.08, 0.69, 5.4, 6.7, 7.6], "RPBE": [0.24, 0.73, 5.0, 6.3, 7.3], "bonds_at_the_saddle": "Ir–O 3.24 Å", "log10_prefactor": 12.8}, {"step": "CH3C(O)CHC(CH2)O* → CH2C(O)CHC(CH2)O* + H*", "times": "2", "rev-vdW-DF2": [-0.48, 0.58, 8.0, 8.9, 9.6], "r²SCAN+rVV10": [-0.62, 0.52, 8.6, 9.4, 10.0], "optB88-vdW": [-0.43, 0.65, 7.3, 8.4, 9.1], "RPBE": [-0.36, 0.66, 7.2, 8.2, 9.0], "bonds_at_the_saddle": "C–H 1.30 Å", "log10_prefactor": 14.1}, {"step": "CH2C(O)CHC(CH2)O* → CH2C(O)CHC(CH)O* + H*", "times": "2", "rev-vdW-DF2": [-0.07, 0.61, 7.9, 8.8, 9.5], "r²SCAN+rVV10": [-0.11, 0.63, 7.7, 8.7, 9.4], "optB88-vdW": [0.02, 0.7, 6.9, 8.0, 8.8], "RPBE": [-0.08, 0.6, 8.0, 8.9, 9.5], "bonds_at_the_saddle": "C–H 1.48 Å", "log10_prefactor": 14.2}, {"step": "CH2C(O)CHC(CH)O* → CHC(O)CHC(CH)O* + H*", "times": "2", "rev-vdW-DF2": [-0.12, 0.56, 8.4, 9.2, 9.8], "r²SCAN+rVV10": [-0.15, 0.59, 8.1, 9.0, 9.6], "optB88-vdW": [-0.04, 0.66, 7.4, 8.4, 9.1], "RPBE": [-0.14, 0.55, 8.6, 9.4, 9.9], "bonds_at_the_saddle": "C–H 1.48 Å", "log10_prefactor": 14.2}, {"step": "CHC(O)CHC(CH)O* → CHC(O)CC(CH)O* + H*", "times": "2", "note": "Its lowest proposed path had no saddle. Any further barrier is the height of a pose on that path over the lowest one.", "rev-vdW-DF2": [-0.39, 9.4, 10.3, 10.9], "r²SCAN+rVV10": [-0.35, 0.65, 8.4, 9.5, 10.3], "optB88-vdW": [-0.41, 0.55, 9.5, 10.4, 11.0], "RPBE": [-0.75, 0.19, 13.0, 13.1, 13.1], "log10_prefactor": 15.2}, {"step": "CHC(O)CC(CH)O* → CHC(O)CCO* + CH*", "times": "2", "rev-vdW-DF2": [-0.16, 0.84, 5.0, 6.5, 7.6], "r²SCAN+rVV10": [-0.24, 0.83, 5.1, 6.6, 7.6], "optB88-vdW": [-0.07, 0.82, 5.2, 6.7, 7.7], "RPBE": [-0.16, 0.84, 4.9, 6.5, 7.5], "bonds_at_the_saddle": "C–C 2.19 Å", "log10_prefactor": 13.9}, {"step": "CHC(O)CCO* → CHC(C)O* + CO*", "times": "2", "rev-vdW-DF2": [-0.79, 0.41, 9.1, 9.9, 10.4], "r²SCAN+rVV10": [-0.94, 0.37, 9.5, 10.2, 10.7], "optB88-vdW": [-0.84, 0.41, 9.2, 9.9, 10.4], "RPBE": [-0.95, 0.41, 9.1, 9.8, 10.4], "bonds_at_the_saddle": "C–C 1.88 Å", "log10_prefactor": 13.5}, {"step": "Ir* → Ir(s)", "reaction_energy_eV": {"rev-vdW-DF2": -0.85, "r²SCAN+rVV10": -0.91, "optB88-vdW": -0.74, "RPBE": -0.7}}, {"step": "acac* + O* → CH3C(O)2CHC(CH3)O*", "rev-vdW-DF2": [0.33, 0.46, 7.3, 8.1, 8.7], "r²SCAN+rVV10": [0.3, 0.48, 7.1, 8.0, 8.6], "optB88-vdW": [0.34, 0.45, 7.4, 8.2, 8.8], "RPBE": [0.52, 0.62, 5.5, 6.7, 7.5], "bonds_at_the_saddle": "C–O 1.93 Å", "log10_prefactor": 12.1}, {"step": "CH3C(O)2CHC(CH3)O* → CH3C(O)2CHC(CH2)O* + H*", "rev-vdW-DF2": [-0.69, 0.39, 10.0, 10.6, 11.0], "r²SCAN+rVV10": [-0.85, 0.31, 10.9, 11.3, 11.6], "optB88-vdW": [-0.63, 0.46, 9.3, 10.0, 10.5], "RPBE": [-0.6, 0.44, 9.6, 10.2, 10.6], "bonds_at_the_saddle": "C–H 1.33 Å", "log10_prefactor": 14.0}, {"step": "CH3C(O)2CHC(CH2)O* → CH3C(O)2CHC(CH)O* + H*", "rev-vdW-DF2": [-0.01, 0.65, 7.6, 8.6, 9.3], "r²SCAN+rVV10": [-0.03, 0.68, 7.3, 8.3, 9.1], "optB88-vdW": [0.07, 0.74, 6.7, 7.8, 8.6], "RPBE": [-0.02, 0.65, 7.6, 8.6, 9.3], "bonds_at_the_saddle": "C–H 1.49 Å", "log10_prefactor": 14.3}, {"step": "CH3C(O)2CHC(CH)O* → CH3C(O)2CHC(C)O* + H*", "rev-vdW-DF2": [0.02, 0.88, 5.0, 6.5, 7.5], "r²SCAN+rVV10": [0.0, 0.86, 5.2, 6.6, 7.6], "optB88-vdW": [0.08, 0.94, 4.4, 6.0, 7.1], "RPBE": [-0.16, 0.9, 4.8, 6.3, 7.4], "bonds_at_the_saddle": "C–H 1.44 Å", "log10_prefactor": 14.2}, {"step": "CH3C(O)2CHC(C)O* → CH3C(O)O* + CHC(C)O*", "rev-vdW-DF2": [-0.7, 0.84, 5.2, 6.8, 7.8], "r²SCAN+rVV10": [-0.75, 0.91, 4.5, 6.1, 7.3], "optB88-vdW": [-0.78, 0.81, 5.5, 7.0, 8.0], "RPBE": [-1.12, 0.7, 6.7, 7.9, 8.8], "bonds_at_the_saddle": "C–C 2.04 Å", "log10_prefactor": 14.1}, {"step": "CH3C(O)O* → CH2C(O)O* + H*", "rev-vdW-DF2": [-0.09, 0.9, 3.3, 4.8, 5.8], "r²SCAN+rVV10": [-0.29, 0.79, 4.6, 5.8, 6.6], "optB88-vdW": [0.02, 1.02, 2.1, 3.7, 4.9], "RPBE": [0.42, 1.38, -1.7, 0.6, 2.2], "bonds_at_the_saddle": "C–H 1.33 Å", "log10_prefactor": 12.7}, {"step": "CH2C(O)O* → CHC(O)O* + H*", "rev-vdW-DF2": [-0.22, 0.53, 9.1, 9.9, 10.5], "r²SCAN+rVV10": [-0.23, 8.7, 9.6, 10.2], "optB88-vdW": [-0.17, 0.58, 8.6, 9.5, 10.1], "RPBE": [-0.34, 0.39, 10.7, 11.2, 11.6], "bonds_at_the_saddle": "C–H 1.45 Å", "log10_prefactor": 14.6}, {"step": "CHC(C)O* → CCO* + CH*", "times": "3", "rev-vdW-DF2": [-1.02, 0.78, 5.9, 7.3, 8.3], "r²SCAN+rVV10": [-1.13, 0.82, 5.5, 7.0, 8.0], "optB88-vdW": [-0.9, 0.75, 6.2, 7.6, 8.5], "RPBE": [-0.99, 0.79, 5.8, 7.2, 8.2], "bonds_at_the_saddle": "C–C 2.17 Å", "log10_prefactor": 14.2}, {"step": "CCO* → CO* + C*", "times": "3", "rev-vdW-DF2": [-0.96, 0.61, 6.7, 7.8, 8.5], "r²SCAN+rVV10": [-1.12, 0.61, 6.7, 7.8, 8.5], "optB88-vdW": [-0.95, 0.65, 6.3, 7.4, 8.2], "RPBE": [-1.0, 0.6, 6.8, 7.8, 8.5], "bonds_at_the_saddle": "C–C 1.79 Å", "log10_prefactor": 13.1}, {"step": "CH* → C* + H*", "times": "5", "rev-vdW-DF2": [0.09, 1.03, 3.5, 5.2, 6.5], "r²SCAN+rVV10": [0.01, 1.06, 3.3, 5.0, 6.3], "optB88-vdW": [0.13, 1.09, 2.9, 4.8, 6.1], "RPBE": [0.14, 1.08, 3.0, 4.8, 6.1], "bonds_at_the_saddle": "C–H 1.46 Å", "log10_prefactor": 14.3}, {"step": "CHC(O)O* + O* → CC(O)O* + OH*", "rev-vdW-DF2": [0.2, 0.73, 6.4, 7.6, 8.4], "r²SCAN+rVV10": [0.21, 0.77, 6.0, 7.2, 8.0], "optB88-vdW": [0.29, 0.79, 5.8, 7.0, 7.9], "RPBE": [0.06, 0.81, 5.5, 6.8, 7.7], "bonds_at_the_saddle": "C–H 1.38 Å, H–O 1.26 Å", "log10_prefactor": 14.0}, {"step": "CC(O)O* → CO2* + C*", "rev-vdW-DF2": [-0.49, 0.61, 7.7, 8.8, 9.6], "r²SCAN+rVV10": [-0.72, 0.63, 7.5, 8.6, 9.4], "optB88-vdW": [-0.42, 0.59, 7.9, 8.9, 9.7], "RPBE": [-0.15, 0.55, 8.3, 9.3, 10.0], "bonds_at_the_saddle": "C–C 2.05 Å", "log10_prefactor": 14.1}, {"step": "CO2* → CO2(g)", "times": "6", "rev-vdW-DF2": [0.3, 0.3, 13.0, 13.1, 13.1], "r²SCAN+rVV10": [0.59, 0.59, 10.5, 11.6, 12.3], "optB88-vdW": [0.24, 0.24, 13.0, 13.1, 13.1], "RPBE": [-0.64, 0.0, 13.0, 13.1, 13.1], "log10_prefactor": 15.7}, {"step": "CO* + O* → CO2*", "times": "5", "rev-vdW-DF2": [0.86, 0.95, 2.3, 4.0, 5.2], "r²SCAN+rVV10": [0.84, 1.04, 1.4, 3.3, 4.6], "optB88-vdW": [0.95, 1.0, 1.4, 3.2, 4.5], "RPBE": [1.14, 1.14, -0.6, 1.6, 3.1], "bonds_at_the_saddle": "C–O 1.71 Å", "log10_prefactor": 12.4}, {"step": "2 OH* → H2O* + O*", "times": "21/2", "rev-vdW-DF2": [0.47, 0.47, 9.8, 10.8, 11.4], "r²SCAN+rVV10": [0.59, 0.59, 8.5, 9.7, 10.6], "optB88-vdW": [0.47, 0.47, 9.8, 10.8, 11.3], "RPBE": [0.35, 0.35, 10.9, 11.2, 11.5], "bonds_at_the_saddle": "O–H 1.22 Å, H–O 1.22 Å", "log10_prefactor": 14.9}, {"step": "H2O* → H2O(g)", "times": "21/2", "rev-vdW-DF2": [0.56, 0.56, 9.5, 10.3, 10.9], "r²SCAN+rVV10": [0.72, 0.72, 7.8, 9.0, 9.7], "optB88-vdW": [0.56, 0.56, 9.5, 10.3, 10.9], "RPBE": [0.14, 0.14, 13.0, 13.1, 13.1], "log10_prefactor": 15.3}, {"step": "H* + O* → OH*", "times": "20", "rev-vdW-DF2": [-0.02, 0.82, 5.0, 6.5, 7.5], "r²SCAN+rVV10": [-0.02, 0.93, 3.8, 5.5, 6.7], "optB88-vdW": [-0.04, 0.86, 4.6, 6.1, 7.2], "RPBE": [-0.07, 0.84, 4.8, 6.2, 7.3], "bonds_at_the_saddle": "O–H 1.40 Å", "log10_prefactor": 13.6}]}, {"dose": "O2", "sum": "69/4 O2(g) + 9 C* → 9 CO2(g) + 33/2 O*", "steps": [{"step": "O2(g) → O2*", "times": "69/4", "rev-vdW-DF2": [-2.0, 0.0, 5.2, 5.1, 5.1], "r²SCAN+rVV10": [-1.94, 0.0, 5.2, 5.1, 5.1], "optB88-vdW": [-2.02, 0.0, 5.2, 5.1, 5.1], "RPBE": [-1.32, 0.0, 5.2, 5.1, 5.1]}, {"step": "O2* → 2 O*, with no saddle by assumption", "times": "69/4", "note": "Many starts of O2* fell apart as they relaxed on the learned potential PET-MAD, so the simulation lets it split and rejoin with no saddle, beside any path that has one. DFT didn't test that.", "reaction_energy_eV": {"rev-vdW-DF2": -2.23, "r²SCAN+rVV10": -2.42, "optB88-vdW": -2.26, "RPBE": -2.06}}, {"step": "C* + O* → CO*", "times": "9", "rev-vdW-DF2": [-0.7, 1.42, -2.4, 0.2, 2.1], "r²SCAN+rVV10": [-0.64, 1.54, -3.7, -0.9, 1.2], "optB88-vdW": [-0.81, 1.34, -1.6, 0.9, 2.7], "RPBE": [-1.04, 1.44, -2.6, 0.1, 2.0], "bonds_at_the_saddle": "C–O 2.00 Å", "log10_prefactor": 12.7}, {"step": "CO* + O* → CO2*", "times": "9", "values": "as above"}, {"step": "CO2* → CO2(g)", "times": "9", "values": "as above"}]}]}, "competing_reactions": {"fastest_steps_of_each_reactant_and_ligand": {"Ir(acac)3*": [{"step": "Ir(acac)3* → Ir(CH3C(O)CHC(CH2)O)(acac)2* + H*", "values": "as above"}, {"step": "Ir(acac)3* + O* → Ir(CH3C(O)CHC(CH2)O)(acac)2* + OH*", "rev-vdW-DF2": [-2.04, 0.77, 5.0, 6.2, 7.1], "r²SCAN+rVV10": [-2.48, 0.79, 4.8, 6.1, 7.0], "optB88-vdW": [-1.82, 0.8, 4.7, 5.9, 6.9], "RPBE": [0.87, 3.9, 5.4, 6.4], "bonds_at_the_saddle": "C–H 1.56 Å, H–O 1.09 Å", "log10_prefactor": 13.0}, {"step": "Ir(acac)3* + O* → Ir(acac)2* + CH3C(O)2CHC(CH3)O*", "note": "Its top is the highest of several saddles.", "rev-vdW-DF2": [-1.99, 1.53, -2.8, 0.1, 2.1], "r²SCAN+rVV10": [-2.26, 1.55, -3.0, -0.1, 1.9], "optB88-vdW": [-1.7, 1.48, -2.2, 0.5, 2.5], "RPBE": [-0.83, 1.76, -5.3, -2.0, 0.3], "bonds_at_the_saddle": "Ir–O 2.06 Å, C–O 2.75 Å", "log10_prefactor": 13.5}, {"step": "Ir(acac)3* → Ir(acac)3(g)", "rev-vdW-DF2": [3.12, 3.12, -10.8, -5.0, -1.0], "r²SCAN+rVV10": [3.92, 3.92, -19.4, -12.1, -7.0], "optB88-vdW": [3.13, 3.13, -11.0, -5.2, -1.1], "RPBE": [-0.43, 0.0, 13.0, 13.1, 13.1], "log10_prefactor": 22.4}], "O2*": [{"step": "O2* → 2 O*", "rev-vdW-DF2": [-2.23, 0.08, 12.4, 12.5, 12.6], "r²SCAN+rVV10": [-2.42, 0.14, 11.7, 11.9, 12.1], "optB88-vdW": [-2.26, 0.06, 12.6, 12.7, 12.8], "RPBE": [-2.06, 0.08, 12.3, 12.5, 12.6], "bonds_at_the_saddle": "O–O 1.61 Å", "log10_prefactor": 13.2}, {"step": "O2* → O2(g)", "rev-vdW-DF2": [2.0, 2.0, -4.0, -0.4, 2.1], "r²SCAN+rVV10": [1.94, 1.94, -3.5, 0.0, 2.5], "optB88-vdW": [2.02, 2.02, -4.3, -0.6, 1.9], "RPBE": [1.32, 1.32, 3.2, 5.5, 7.1], "log10_prefactor": 17.1}], "acac*": [{"step": "acac* → CH3C(CH)O* + CH3CO*", "rev-vdW-DF2": [-0.74, 0.41, 9.0, 9.8, 10.3], "r²SCAN+rVV10": [-0.91, 0.4, 9.1, 9.8, 10.4], "optB88-vdW": [-0.71, 0.41, 9.0, 9.7, 10.3], "RPBE": [-0.7, 0.35, 9.7, 10.3, 10.8], "bonds_at_the_saddle": "C–C 1.95 Å", "log10_prefactor": 13.4}, {"step": "acac* → CH3C(O)CHC(CH2)O* + H*", "rev-vdW-DF2": [-0.56, 0.52, 7.8, 8.6, 9.1], "r²SCAN+rVV10": [-0.78, 0.38, 9.3, 9.8, 10.2], "optB88-vdW": [-0.48, 0.62, 6.8, 7.7, 8.4], "RPBE": [-0.16, 0.88, 4.0, 5.4, 6.4], "bonds_at_the_saddle": "C–H 1.34 Å", "log10_prefactor": 13.1}, {"step": "acac* + O* → CH3C(O)CHC(CH2)O* + OH*", "rev-vdW-DF2": [-0.58, 0.87, 4.3, 5.7, 6.7], "r²SCAN+rVV10": [-0.8, 0.94, 3.6, 5.1, 6.2], "optB88-vdW": [-0.51, 0.86, 4.4, 5.8, 6.8], "RPBE": [-0.23, 0.92, 3.8, 5.3, 6.3], "bonds_at_the_saddle": "C–H 1.40 Å, H–O 1.20 Å", "log10_prefactor": 13.4}]}, "the_precursor_alone": {"about": "One dose and purge of the precursor on the clean face at 400 °C, in rev-vdW-DF2's simulation.", "gases_given_off_less_taken_up_per_nm2": {"H2(g)": 5.7, "CO(g)": 2.4, "H2O(g)": 0.9, "Ir(acac)3(g)": -0.62, "CO2(g)": 0.23}, "left_on_each_nm2": {"C*": 6.7}, "one_of_its_routes": "Ir(acac)3(g) → Ir(s) + 4 CO(g) + 17/2 H2(g) + 2 H2O(g) + 11 C*", "steps": [{"step": "Ir(acac)3(g) → Ir(acac)3*", "values": "as above"}, {"step": "Ir(acac)3* → Ir(CH3C(O)CHC(CH2)O)(acac)2* + H*", "values": "as above"}, {"step": "Ir(CH3C(O)CHC(CH2)O)(acac)2* → Ir(acac)2* + CH3C(O)CHC(CH2)O*", "values": "as above"}, {"step": "Ir(acac)2* → Ir(acac)* + acac*", "values": "as above"}, {"step": "Ir(acac)* → Ir(CH3C(O)CHC(CH2)O)* + H*", "values": "as above"}, {"step": "Ir(CH3C(O)CHC(CH2)O)* → Ir* + CH3C(O)CHC(CH2)O*", "values": "as above"}, {"step": "CH3C(O)CHC(CH2)O* → CH2C(O)CHC(CH2)O* + H*", "times": "2", "values": "as above"}, {"step": "CH2C(O)CHC(CH2)O* → CH2C(O)CHC(CH)O* + H*", "times": "2", "values": "as above"}, {"step": "acac* → CH3C(CH)O* + CH3CO*", "values": "as above"}, {"step": "CH2C(O)CHC(CH)O* → CHC(O)CHC(CH)O* + H*", "times": "2", "values": "as above"}, {"step": "CHC(O)CHC(CH)O* → CHC(O)CC(CH)O* + H*", "times": "2", "values": "as above"}, {"step": "CHC(O)CC(CH)O* → CHC(O)CCO* + CH*", "times": "2", "values": "as above"}, {"step": "CHC(O)CCO* → CHC(C)O* + CO*", "times": "2", "values": "as above"}, {"step": "CH3C(CH)O* → CH3CCH* + O*", "rev-vdW-DF2": [-0.37, 0.93, 3.8, 5.5, 6.6], "r²SCAN+rVV10": [-0.31, 1.01, 2.9, 4.7, 6.0], "optB88-vdW": [-0.35, 0.95, 3.6, 5.3, 6.4], "RPBE": [-0.37, 0.98, 3.3, 5.0, 6.2], "bonds_at_the_saddle": "C–O 1.92 Å", "log10_prefactor": 13.6}, {"step": "CHC(C)O* → CCO* + CH*", "times": "2", "values": "as above"}, {"step": "CH3CCH* → CH2CCH* + H*", "rev-vdW-DF2": [-0.16, 0.63, 7.1, 8.1, 8.8], "r²SCAN+rVV10": [-0.28, 7.8, 8.7, 9.3], "optB88-vdW": [-0.09, 0.72, 6.2, 7.4, 8.2], "RPBE": [0.02, 0.78, 5.5, 6.8, 7.7], "bonds_at_the_saddle": "C–H 1.45 Å", "log10_prefactor": 13.7}, {"step": "CH2CCH* → CHCCH* + H*", "rev-vdW-DF2": [0.34, 1.22, 1.9, 3.9, 5.3], "r²SCAN+rVV10": [0.24, 1.21, 2.0, 4.0, 5.4], "optB88-vdW": [0.42, 1.32, 0.8, 3.0, 4.5], "RPBE": [0.43, 1.31, 1.0, 3.1, 4.7], "bonds_at_the_saddle": "C–H 1.34 Å", "log10_prefactor": 14.6}, {"step": "CH3CO* → CH3C* + O*", "rev-vdW-DF2": [-0.1, 0.56, 7.4, 8.4, 9.1], "r²SCAN+rVV10": [-0.14, 0.6, 7.0, 8.0, 8.8], "optB88-vdW": [-0.07, 0.53, 7.7, 8.7, 9.4], "RPBE": [-0.12, 0.56, 7.5, 8.5, 9.2], "bonds_at_the_saddle": "C–O 1.99 Å", "log10_prefactor": 13.3}, {"step": "CHCCH* → CHC* + CH*", "rev-vdW-DF2": [-0.79, 0.97, 3.1, 4.8, 6.1], "r²SCAN+rVV10": [-0.91, 1.0, 2.8, 4.5, 5.8], "optB88-vdW": [-0.72, 1.04, 2.4, 4.2, 5.5], "RPBE": [-0.77, 1.0, 2.7, 4.5, 5.8], "bonds_at_the_saddle": "C–C 1.75 Å", "log10_prefactor": 13.3}, {"step": "CCO* → CO* + C*", "times": "2", "values": "as above"}, {"step": "CH3C* → CH2C* + H*", "rev-vdW-DF2": [0.09, 0.8, 4.9, 6.2, 7.1], "r²SCAN+rVV10": [0.0, 0.78, 5.2, 6.5, 7.3], "optB88-vdW": [0.16, 0.87, 4.2, 5.6, 6.7], "RPBE": [0.24, 0.92, 3.7, 5.2, 6.2], "bonds_at_the_saddle": "C–H 1.53 Å", "log10_prefactor": 13.3}, {"step": "CH2C* → CHC* + H*", "rev-vdW-DF2": [-0.34, 0.41, 9.7, 10.2, 10.6], "r²SCAN+rVV10": [-0.43, 0.37, 10.1, 10.6, 10.9], "optB88-vdW": [-0.3, 0.44, 9.3, 9.9, 10.4], "RPBE": [-0.23, 0.5, 8.7, 9.5, 10.0], "bonds_at_the_saddle": "C–H 1.44 Å", "log10_prefactor": 13.8}, {"step": "CHC* → CH* + C*", "times": "2", "rev-vdW-DF2": [-0.58, 1.35, -0.8, 1.6, 3.3], "r²SCAN+rVV10": [-0.71, 1.35, -0.9, 1.6, 3.3], "optB88-vdW": [-0.47, 1.4, -1.4, 1.1, 2.9], "RPBE": [-0.56, 1.35, -0.8, 1.6, 3.3], "bonds_at_the_saddle": "C–C 1.95 Å", "log10_prefactor": 13.5}, {"step": "CO* → CO(g)", "times": "4", "rev-vdW-DF2": [2.24, 2.24, -7.5, -3.5, -0.7], "r²SCAN+rVV10": [2.48, 2.48, -10.0, -5.6, -2.5], "optB88-vdW": [2.2, 2.2, -7.1, -3.2, -0.4], "RPBE": [1.87, 1.87, -3.6, -0.3, 2.0], "log10_prefactor": 16.2}, {"step": "CH* → C* + H*", "times": "7", "values": "as above"}, {"step": "2 H* → H2*, with no saddle by assumption", "times": "17/2", "note": "Many starts of H2* fell apart as they relaxed on the learned potential PET-MAD, so the simulation lets it split and rejoin with no saddle, beside any path that has one. DFT didn't test that.", "reaction_energy_eV": {"rev-vdW-DF2": 1.24, "r²SCAN+rVV10": 1.51, "optB88-vdW": 1.13, "RPBE": 1.04}}, {"step": "H2* → H2(g)", "times": "17/2", "rev-vdW-DF2": [0.05, 0.05, 11.7, 11.6, 11.6], "r²SCAN+rVV10": [0.07, 0.07, 11.5, 11.5, 11.4], "optB88-vdW": [0.06, 0.06, 11.5, 11.5, 11.5], "RPBE": [-0.03, 0.0, 12.6, 12.3, 12.2], "log10_prefactor": 12.1}, {"step": "Ir* → Ir(s)", "values": "as above"}, {"step": "H* + O* → OH*", "times": "4", "values": "as above"}, {"step": "2 OH* → H2O* + O*", "times": "2", "values": "as above"}, {"step": "H2O* → H2O(g)", "times": "2", "values": "as above"}]}, "by_thermodynamics": {"about": "Each reactant's most favourable overall reaction by itself or with the film, whatever its rate, among the calculated solids and this network's gases, by rev-vdW-DF2's free energy at 300 °C.", "Ir(acac)3": {"reaction": "Ir(acac)3(g) → Ir(s) + 27/4 C(s) + 3 CO2(g) + 21/4 CH4(g)", "electronic energy, and free energy at 200, 300 and 400 °C with each gas at 1 bar, in eV": {"rev-vdW-DF2": [-4.68, -9.81, -10.78, -11.72], "r²SCAN+rVV10": [-4.52, -9.65, -10.61, -11.55], "optB88-vdW": [-4.56, -9.69, -10.65, -11.59], "RPBE": [-5.51, -10.64, -11.61, -12.55]}, "agreement": "The functionals agree on the sign at 300 °C, where they differ by up to 1.00 eV, or 9% of its mean size."}, "O2": {"reaction": "Ir(s) + O2(g) → IrO2(s)", "electronic energy, and free energy at 200, 300 and 400 °C with each gas at 1 bar, in eV": {"rev-vdW-DF2": [-2.81, -1.81, -1.61, -1.41], "r²SCAN+rVV10": [-2.98, -1.98, -1.78, -1.58], "optB88-vdW": [-3.06, -2.06, -1.87, -1.67], "RPBE": [-1.8, -0.8, -0.61, -0.41]}, "agreement": "The functionals agree on the sign at 300 °C, where they differ by up to 1.26 eV, or 86% of its mean size."}}, "decomposition_in_the_gas": {"method": "Single points in Gaussian bases in our DFT code, on PBE0-D3(BJ) structures, for the single steps that a search with the learned potential OrbMol-v2 found likeliest. Saddles have transition-state theory's rates, and bonds that break without one a ceiling, from rejoining at every collision. The rates are for 10 Pa of the vapour in 100 Pa of N2, and are forward ones alone, so less is lost where the products rejoin. Surfaces, chains and routes of several steps aren't counted, and can be far faster. Against 5 measured rates of silanes' and aluminium alkyls' eliminations at high pressure, the rates were off by a mean factor of 18.1 in ωB97M-V, 19.8 in PBE0-D3(BJ) and 86.0 in r²SCAN-D4. As free-energy barriers, in ωB97M-V, 8 differences between them of over 0.2 eV (0.68 on average) were 29% off, and 100% had the right sign. So ωB97M-V missed our pass mark (tenfold, with differences under 50% off and 85% right in sign). No transition metal's rate was checked, nor the slowing at low pressure. These rates aren't in the simulation.", "Ir(acac)3": {"fastest_at_400_°C": "Ir(acac)3 → Ir(acac)2 + acac", "log10 of a ceiling on the calculated channels' forward rate per second at 200, 300 and 400 °C": {"ωB97M-V": [-12.3, -6.2, -2.0], "PBE0-D3(BJ)": [-11.5, -5.6, -1.4], "r²SCAN-D4": [-12.6, -6.5, -2.2], "ωB97M(2)": [-14.3, -7.9, -3.4]}}, "O2": {"fastest_at_400_°C": "O2 → 2 O", "log10 of a ceiling on the calculated channels' forward rate per second at 200, 300 and 400 °C": {"ωB97M-V": [-48.3, -38.7, -32.0], "PBE0-D3(BJ)": [-49.1, -39.4, -32.5], "r²SCAN-D4": [-51.4, -41.2, -34.1], "ωB97M(2)": [-47.9, -38.4, -31.7], "CCSD(T)": [-45.8, -36.6, -30.2]}}}}, "simulated_growth": {"about": "Simulated every 25 °C. Growth is the metal's atoms a nm² in the last cycle, and counts from 0.15. It's unlimited, as in chemical vapour deposition, if it's over 30 or if a dose of the precursor by itself still deposits over a quarter as much after 200 to 1,900 s of it, on the shared steps, which lack any traps or routes that this cycle's add. That deposit may then still be changing, by tenfold or more. What one reactant deposits otherwise is named at about that share, and etching is a net loss of the metal. Such rates assume an endless supply of gas. Self-limited growth needn't be saturated, since the cycle may clear the residues that stop a reactant by itself. A window is where growth is self-limited, the metal's share of the deposit is within 9 at.% of the film's, the precursor doesn't go on depositing with its residues, and no foreign solid is named. One is named only if it's favoured at the end of every dose (in unlimited growth, of the precursor's), among the elements and the incomplete set of compounds, nearly all binary, that were calculated. The face also has to hold over one atom a nm² of each of its foreign elements, even if only in whole ligands, so a solid may be favoured within a window too. Of several, the one that gains most for each of its atoms is named, though another may be more stable. Wherever growth passed those tests as self-limited, up to five cycles were also run with the precursor's dose 100 times as long, and likewise with that of any co-reactant with Al or Zn. The precursor's part of a deposit is its metal, and that co-reactant's is all the rest. Unless that part was then under 4.5 atoms a nm², or under 7.5 times the usual growth, whole runs followed with the dose 10 and 100 times as long, and one that swings gives its mean. A rise from one length to the next is steep if each usual dose's length adds over 0.15 atoms a nm², and over a quarter of the usual growth. Growth doesn't count as self-limited where that part passes 45 atoms a nm² (80 for the precursor on a metal, with a co-reactant of Si or B, or with one of Al or Zn where the precursor alone deposits under 0.15) with or after a steep rise, even if it then levels off. Where the hundredfold dose gave under 45, but over 13.5 and over 22.5 times the usual growth, a dose 1,000 times as long was run too, which counts only if its own rise is steep. All those runs start from the clean face, which a longer dose can poison sooner, so a rise can be missed. The amounts are given up to 400 °C, and not for the further runs. All four functionals put every checked deposition from a halide, a carbonyl or RuO4 too far uphill, by about half of its enthalpy's mean size, so a lack of growth, or etching, may be false even where they agree.", "doubt": "The precursor's carbon has no sink in the model's main runs, so any that stays shuts the face, and limits the growth by assumption. A lack of deposition by the precursor alone, or a window's upper end, is therefore no sign that it's stable. In the other limit, if its carbon can also become graphite with no barrier, which may be too easy, the precursor alone first goes on depositing at 250 °C in rev-vdW-DF2. Only bare C atoms and chains become graphite, so any other fragments can jam the face, and delay that by over 100 K. IrO2 or IrO3 leaves as fast as its vapour pressure in the model allows at 325 to 650 °C in rev-vdW-DF2; 500 to 650 °C in r²SCAN+rVV10; 350 to 650 °C in optB88-vdW. That rate is an upper bound, and the pressure can be several powers of ten off, so any etching, onset or end of growth there is unsure. Up to 400 °C the film is etched as IrO3 in only some functionals (375 to 400 °C in rev-vdW-DF2; 400 °C in optB88-vdW; 50 to 400 °C in RPBE), so that may be their error. At 50 °C that gas's vapour pressure is about 1e-21 Pa in rev-vdW-DF2, 1e-30 Pa in r²SCAN+rVV10, 1e-22 Pa in optB88-vdW and 1e2 Pa in RPBE. Near or below the simulated amounts of C*, DFT's layers rebuild the face or react, so their saturation is unsure, and a real face may go on reacting. Whether rev-vdW-DF2 has a window rests on which adsorbates are assumed to crowd each other.", "rev-vdW-DF2": {"outcomes": {"50 °C": "no growth of Ir, with solid IrO2 favoured", "75 to 350 °C": "self-limited growth", "375 to 650 °C": "etching"}, "°C": [100, 150, 200, 250, 300, 350, 400], "Ir in a cycle": [0.86, 0.88, 0.9, 0.9, 0.83, 0.43, -5.9], "Ir from the precursor alone, with no sink for its carbon": [0, 0, 0, 0, 0, 0, 0], "Ir from the precursor alone, if its residues can form solids, and its carbon graphite, with no barrier": [0, 0.019, 0.036, 0.3, 3.0, 23, 130], "C left in broken ligands by its first dose": [10, 10, 8.9, 7.7, 6.7, 6.7, 6.7], "at_50_°C_where_the_cycles_give_no_growth": {"left_on_each_nm2": {"O*": 13, "OC(O)CC(O)O*": 3.6, "CC(O)CC(O)O*": 0.25, "CH3C(CH)O*": 0.17}}}, "r²SCAN+rVV10": {"outcomes": {"50 to 100 °C": "no growth of Ir, with solid IrO2 favoured", "125 to 525 °C": "self-limited growth", "550 °C": "no growth of Ir", "575 to 650 °C": "etching"}, "°C": [100, 150, 200, 250, 300, 350, 400], "Ir in a cycle": [0.011, 0.79, 0.91, 0.88, 0.87, 0.86, 0.82], "Ir from the precursor alone, with no sink for its carbon": [0, 0, 0, 0, 0, 0, 0], "Ir from the precursor alone, if its residues can form solids, and its carbon graphite, with no barrier": [0, 0.007, 0.0057, 0.055, 0.98, 8.8, 57], "C left in broken ligands by its first dose": [8.5, 9.4, 9.3, 8.4, 7.3, 6.8, 6.8], "at_100_°C_where_the_cycles_give_no_growth": {"left_on_each_nm2": {"O*": 13, "OC(O)CC(O)O*": 3.4, "CH3C(CH)O*": 0.29, "Ir(CH3C(O)CHC(CH2)O)(acac)*": 0.14}, "most_limiting_step": "OC(O)CC(O)O* → CC(O)O* + CO2*, in the dose and purge of O2. Its barrier on the bare face is 1.27 eV. Made ten times faster both ways, it raises the growth a few cycles later from 0.011 to 0.098, the most of 35 tried that pile up no residue. Over the last 20 of 200 more cycles the mean growth is 0.068 with that haste, and 0.011 without."}}, "optB88-vdW": {"outcomes": {"50 °C": "no growth of Ir, with solid IrO2 favoured", "75 to 375 °C": "self-limited growth", "400 to 650 °C": "etching"}, "°C": [100, 150, 200, 250, 300, 350, 400], "Ir in a cycle": [0.87, 0.89, 0.91, 0.92, 1.0, 0.84, -1.2], "Ir from the precursor alone, with no sink for its carbon": [0, 0, 0, 0, 0, 0, 0], "Ir from the precursor alone, if its residues can form solids, and its carbon graphite, with no barrier": [0, 0, 0.034, 0.55, 8.8, 110, 880], "C left in broken ligands by its first dose": [11, 11, 9.3, 7.7, 7.0, 6.8, 6.7], "at_50_°C_where_the_cycles_give_no_growth": {"left_on_each_nm2": {"O*": 13, "OC(O)CC(O)O*": 3.3, "CH3CO*": 0.41, "CH3C(O)O*": 0.4}, "most_limiting_step": "OC(O)CC(O)O* → CC(O)O* + CO2*, in the dose and purge of O2. Its barrier on the bare face is 1.17 eV. Made ten times faster both ways, it raises the growth a few cycles later from 0.0092 to 0.021, the most of 1 tried that pile up no residue. Over the last 20 of 200 more cycles the mean growth is 0.034 with that haste, and 0.0045 without."}}, "RPBE": {"outcomes": {"50 to 650 °C": "etching"}, "°C": [100, 150, 200, 250, 300, 350, 400], "Ir in a cycle": [-20000, -13000000, -12000000, -10000000, -8800000, -7600000, -6500000], "Ir from the precursor alone, with no sink for its carbon": [0, 0, 0, 0, 0, 0, 0], "Ir from the precursor alone, if its residues can form solids, and its carbon graphite, with no barrier": [0, 0, 0, 0, 0, 0, 0], "C left in broken ligands by its first dose": [0, 0, 0, 0, 0, 0, 0]}, "rev-vdW-DF2, if every adsorbate crowds every other": {"50 to 200 °C": "no growth of Ir, with solid C favoured", "225 to 325 °C": "no growth of Ir, with solid IrO2 favoured", "350 °C": "etching, with solid IrO2 favoured", "375 to 650 °C": "etching"}}, "one_simulated_cycle": {"about": "Cycle 3 of rev-vdW-DF2's simulation at 225 °C, on each nm². Only the largest amounts are given.", "doses": [{"dose": "Ir(acac)3", "gases_given_off_less_taken_up": {"H2O(g)": 7.7, "CO2(g)": 5.1, "H2(g)": 1.4, "CO(g)": 0.96, "Ir(acac)3(g)": -0.91}, "left_after_its_purge": {"C*": 5.9, "CHCCH*": 0.16}}, {"dose": "O2", "gases_given_off_less_taken_up": {"O2(g)": -14, "CO2(g)": 7.6, "H2O(g)": 0.48}, "left_after_its_purge": {"O*": 13}}]}, "simulated_window_up_to_400_°C": {"rev-vdW-DF2": "75 to 350 °C", "r²SCAN+rVV10": "125 to 400 °C", "optB88-vdW": "75 to 375 °C", "RPBE": "none", "agreement": "The functionals disagree on whether there is one.", "rev-vdW-DF2, if every adsorbate crowds every other": "none", "rev-vdW-DF2, if the steps whose tops weren't found have no barrier": "75 to 350 °C", "what the precursor's own deposition leaves of each window if its carbon can also become graphite with no barrier": {"rev-vdW-DF2": "75 to 225 °C", "r²SCAN+rVV10": "125 to 250 °C", "optB88-vdW": "75 to 225 °C"}, "caveat": "Within rev-vdW-DF2's window, a long dose of the precursor by itself favours solid C. It might go on decomposing on that solid, which the model can't show, so a real window may end far lower.", "solids_within_a_cycle": "At 225 °C rev-vdW-DF2 favours solid C after Ir(acac)3, by 0.59 eV an atom; and IrO2 after O2, by 0.49 eV an atom. The model keeps such atoms on top, for another dose to remove, so a real film may be less pure, or that solid."}}